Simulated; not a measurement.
{"formula": "Cs3MnO3", "space_group": "P-1", "property": "Bader charges", "method": {"name": "r²SCAN+U (U = 1.7 eV on Mn), with Bader's analysis of the density", "program": "our DFT code", "known_error": "In our tests on over 100 crystals, our DFT code's and VASP's mean charges of an element differed by 0.01 e in the median, and by about 0.3 e at most, in perchlorates, where our DFT code's match a calculation with all the electrons."}, "notes": ["A Bader charge is not an oxidation state: in a salt it's usually smaller, and in an alloy it also counts how the atoms share the space.", "Our own script averages the atoms' charges, and gives any maximum of the density on a bond between two like atoms of a non-metal or metalloid to those atoms.", "The remaining notes are on the crystal's structure and ground state.", "In our tests on oxides, the gap in r²SCAN with a U missed measured ones by 0.5 eV on average, and was about as often too wide as too narrow.", "r²SCAN+U can choose the wrong magnetic order, or give one to a crystal that really has none."], "structure": {"cell": {"a": 6.985, "b": 7.404, "c": 7.367, "alpha": 78.3, "beta": 63.3, "gamma": 89.5}, "sites": [["Cs", "2i", 0.0098, 0.1581, 0.1455], ["Cs", "2i", 0.432, 0.9542, 0.2912], ["Cs", "2i", 0.4607, 0.5345, 0.7484], ["Mn", "2i", 0.006, 0.6476, 0.3392], ["O", "2i", 0.141, 0.5998, 0.5243], ["O", "2i", 0.2219, 0.2292, 0.6764], ["O", "2i", 0.2382, 0.7759, 0.0948]], "relaxed_in": "r²SCAN+U (U = 1.7 eV on Mn)", "starting_structure": "a calculated one from the Open Quantum Materials Database"}, "values": {"mean_charges_e": {"Cs": 0.8, "Mn": 1.61, "O": -1.33}, "mean_basin_volumes_Å3": {"Cs": 33.8, "Mn": 12.3, "O": 17.4}}, "ground_state": {"method": "r²SCAN+U", "program": "our DFT code", "energy_above_hull_meV_per_atom": 0, "magnetic_order": "antiferromagnetic"}, "run_times": {"this_property": ["Our DFT code, r²SCAN+U single point with Bader charges (14 atoms, 120 k-points, spin-polarised): 49 s on 16 vCPUs (AMD EPYC)."]}}